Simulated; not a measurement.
{"formula": "Y2Mg2Cu15", "space_group": "R-3m", "property": "electric field gradients and quadrupole couplings", "method": {"name": "r²SCAN", "program": "dft", "known_error": "In our tests on 74 crystals, 83 quadrupole couplings of various elements lay typically 10% from the measured ones, and within 25% four times in five, though small ones can be far off."}, "notes": ["The gradients are for atoms at rest. Vzz is the tensor's principal value of largest size. A coupling is the size of eQVzz/h, for the isotope's tabulated quadrupole moment Q (Stone, IAEA, INDC(NDS)-0833, 2021). A site's number counts its element's sites in the structure's order."], "caution": "Some of these results are doubtful; see the notes after them.", "structure": {"cell": {"a": 8.549, "c": 12.64}, "sites": [["Y", "6c", 0, 0, 0.3524], ["Mg", "6c", 0, 0, 0.1045], ["Cu", "9d", 0.5, 0, 0.5], ["Cu", "18f", 0.3005, 0, 0], ["Cu", "18h", 0.1648, 0.8352, 0.4876]], "relaxed_in": "r²SCAN", "starting_structure": "a calculated one from the Alexandria database"}, "values": {"sites": {"Y": {"Vzz_1e21_V_per_m2": 1.63, "asymmetry": 0.0}, "Mg": {"Vzz_1e21_V_per_m2": 1.3, "asymmetry": 0.0, "isotope": "25Mg", "quadrupole_coupling_size_MHz": 6.25, "highest_NQR_line_MHz": 1.88}, "Cu1": {"Vzz_1e21_V_per_m2": 3.75, "asymmetry": 0.24, "Vzz_axis": "towards a neighbouring Mg", "isotope": "63Cu", "quadrupole_coupling_size_MHz": 20.0, "highest_NQR_line_MHz": 10.1}, "Cu2": {"Vzz_1e21_V_per_m2": -3.63, "asymmetry": 0.23, "Vzz_axis": "at 21° to its shortest bond (to Cu)", "isotope": "63Cu", "quadrupole_coupling_size_MHz": 19.3, "highest_NQR_line_MHz": 9.73}, "Cu3": {"Vzz_1e21_V_per_m2": -3.8, "asymmetry": 0.77, "Vzz_axis": "at right angles to c", "isotope": "63Cu", "quadrupole_coupling_size_MHz": 20.2, "highest_NQR_line_MHz": 11.1}}}, "ground_state": {"method": "r²SCAN", "program": "dft", "energy_above_hull_meV_per_atom": 45, "magnetic_order": "none"}, "notes_on_the_results": {"notes": ["By Löwdin's projections, Cu1's d orbitals hold 9.79 electrons, and dxy + dx²−y² − (dxz + dyz)/2 − dz² is −0.02, with z along the axis of Vzz; Cu2's d orbitals hold 9.79 electrons, and dxy + dx²−y² − (dxz + dyz)/2 − dz² is +0.01, with z along the axis of Vzz; Cu3's d orbitals hold 9.77 electrons, and dxy + dx²−y² − (dxz + dyz)/2 − dz² is 0.00, with z along the axis of Vzz. These counts move charge from anions to cations, so they compare only between sites with like neighbours, and to about 0.03 electron. A positive imbalance makes Vzz more positive, but uneven p orbitals, which aren't counted, often outweigh it.", "At Y and Mg, a coarser mesh of k-points may change the gradient by up to a quarter, or by 0.04 × 10²¹ V/m² where it is small."]}, "run_times": {"this_property": ["r²SCAN single point with electric field gradients, 2 runs (19 atoms): 11 s (400 k-points) and 42 s (864 k-points) on 16 vCPUs.", "r²SCAN single point (19 atoms, 400 k-points): 28 s on 16 vCPUs (Intel Xeon).", "Together these used 22 vCPU-minutes."]}}